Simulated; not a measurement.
{"formula": "Li2Hg2In", "space_group": "P4/mbm", "property": "electric field gradients and quadrupole couplings", "method": {"name": "r²SCAN", "program": "dft", "known_error": "These runs use's own PAW data, which differ from the ground state's."}, "notes": ["The gradients are for atoms at rest. Vzz is the tensor's principal value of largest size. A coupling is the size of eQVzz/h, for the isotope's tabulated quadrupole moment Q (Stone, IAEA, INDC(NDS)-0833, 2021).", "Spin–orbit coupling is left out, which can move the gradients at and beside Hg and In. In our tests it moved some heavy elements' by next to nothing, and Bi's in Bi₂Se₃ by over half.", "We haven't compared a gradient at Hg with measurement, so the known error doesn't cover it."], "caution": "Some of these results are doubtful; see the notes after them.", "values": {"sites": {"Li": {"Vzz_1e21_V_per_m2": 0.05, "asymmetry": 0.27, "isotope": "7Li", "quadrupole_coupling_size_MHz": 0.048, "highest_NQR_line_MHz": 0.024}, "Hg": {"Vzz_1e21_V_per_m2": 10.8, "asymmetry": 0.78, "Vzz_axis": "along c", "isotope": "201Hg", "quadrupole_coupling_size_MHz": 101, "highest_NQR_line_MHz": 55.4}, "In": {"Vzz_1e21_V_per_m2": 4.87, "asymmetry": 0.0, "isotope": "115In", "quadrupole_coupling_size_MHz": 90.9, "highest_NQR_line_MHz": 15.1}}}, "structure": {"cell": {"a": 7.77, "c": 3.311}, "sites": [["Li", "4g", 0.1635, 0.6635, 0], ["Hg", "4h", 0.3655, 0.8655, 0.5], ["In", "2b", 0, 0, 0.5]], "relaxed_in": "r²SCAN", "starting_structure": "a calculated one from the Alexandria database"}, "ground_state": {"method": "r²SCAN", "program": "dft", "energy_above_hull_meV_per_atom": 9, "magnetic_order": "none"}, "notes_on_the_results": {"notes": ["At Li and In, a coarser mesh of k-points may change the gradient by up to a quarter, or by 0.04 × 10²¹ V/m² where it is small."]}, "run_times": {"this_property": ["r²SCAN single point with electric field gradients (10 atoms, 2,106 k-points): 33 s on 4 vCPUs (Intel Xeon).", "r²SCAN single point with electric field gradients on a coarser k-mesh as a check (10 atoms, 980 k-points): 16 s on 4 vCPUs (AMD EPYC).", "Together these used 3.3 vCPU-minutes."]}}